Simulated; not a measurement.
{"formula": "Cr2AlB2", "space_group": "Cmmm", "property": "phonon-limited electrical resistivity", "method": {"name": "An attempt at harmonic phonons and their coupling to the electrons by linear response in r²SCAN, without spin–orbit coupling, and then at the Boltzmann equation, whose result our own script scales to the converged plasma energy", "program": "dft", "known_error": "In our tests it gave 0.35 to 1.6 times the measured resistivities of 37 compounds, and typically 0.85 times."}, "notes": ["Spin fluctuations are left out, and if they are strong here they would add to the resistivity.", "The remaining notes are on the crystal's structure and ground state.", "r²SCAN can give a metal moments that are too large, or that the real one lacks, and can choose the wrong order."], "caution": "Some of these results are doubtful; see the notes after them.", "values": {"resistivity_300K_microohm_cm": null}, "structure": {"cell": {"a": 2.917, "b": 10.998, "c": 2.928}, "sites": [["Cr", "4i", 0, 0.1478, 0], ["Al", "2c", 0.5, 0, 0.5], ["B", "4j", 0, 0.2945, 0.5]], "relaxed_in": "r²SCAN", "starting_structure": "a calculated one from the Materials Project"}, "ground_state": {"method": "r²SCAN", "program": "dft", "energy_above_hull_meV_per_atom": 0, "magnetic_order": "antiferromagnetic"}, "notes_on_the_results": {"notes": ["No value is given. The ground state has moments, which a run in PBEsol didn't keep, and this calculation is of the crystal without them.", "The run's numbers follow all the same. They may be far off.", "The DFT code relaxed the crystal again in r²SCAN, where its volume is 1.0% smaller. Linear response gave its harmonic phonons and their coupling to the electrons, on a mesh that stands for a supercell 12 Å wide. The electrons' smearing of 0.4 eV, with which the phonons were calculated, can hide a weak charge-density wave. For the sums over the Fermi surface, the phonons and their coupling were interpolated onto a much denser mesh.", "By the Boltzmann equation, phonons give a perfect crystal 11.4 μΩ cm at 300 K, as the inverse of its mean conductivity. It is 17.9 along a, 51.9 along b and 5.32 along c.", "Carriers, in r²SCAN: a plasma energy of 3.54 eV, 0.45 states per eV per atom at the Fermi level, and a root mean square speed of 0.32 × 10⁶ m/s. The plasma energy is a root mean square over directions. It is 2.76 along a, 1.61 along b and 5.23 along c. The density of states is averaged over much less than 0.1 eV, and a mean over that range differs from it.", "Scattering: λ = 0.16, and λ_tr = 0.17 with each collision counted by how much it turns the current. Half of λ_tr comes from phonons under 42.2 meV. The lifetime, by Drude's formula, is 34.3 fs.", "In μΩ cm, the resistivity is 1207 λ_tr over the square of the plasma energy in eV, times 0.73 for how fully 300 K excites the phonons, and times 0.95 for the rest: the current favours the states that scatter least, and the bands change within kT of the Fermi level. With only the temperature and the phonons' excitation changed, as in Ziman's formula, it rises by 0.512% per K at 300 K, and falls to 0.37 μΩ cm at 77 K, where that formula errs high. Half of the resistivity at 77 K comes from phonons under 33.2 meV.", "The mean free path, weighted by the current, is 12.3 nm. A square wire 8 nm wide along c, the best of three directions at right angles, would have 10.4 μΩ cm, if its walls scatter every electron diffusely. Wires in other directions may differ: in our two tests on cubic metals, they gave up to 7% more in NiAl, and about twice as much in ReO₃.", "By Drude's formula, the resistivity is scaled from the plasma energy on the Fermi surface's mesh to the converged one. The mean free path isn't scaled, and its change with the mesh isn't given. With an eighth of the points on the mesh for the Fermi surface, the resistivity comes out within 1%, and the wire's differs by under 1%. The full mesh's density of states is within 3% of the converged one. The phonons' own mesh wasn't refined. At q = (0, 0, 0.5), q = (0, 1, 0.5) and q = (0.5, 0.5, 0) in the reciprocal axes of the cell that is given, where a distortion would double the primitive cell, the phonons are merely interpolated, so an instability there could be missed."]}, "run_times": {"this_property": ["r²SCAN single point, 2 runs (5 atoms): 5 s (216 k-points) and 11 s (1,944 k-points) on 4 vCPUs (AMD EPYC).", "r²SCAN relaxation (5 atoms, 800 k-points, 6 steps): 12 s on 4 vCPUs (AMD EPYC).", "r²SCAN DFPT electron–phonon coupling with its ground state, Boltzmann resistivity and Eliashberg equations (5 atoms, 972 k-points, 36-point q-mesh, 18,432-point fine k- and q-mesh): 15 min on 60 vCPUs (Intel Xeon).", "Together these used 15 vCPU-hours."]}}